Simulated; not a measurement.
{"formula": "GdMoO4", "space_group": "I4_1/amd", "property": "surface energy and band edges", "of": {"face": "(1 1 0)", "termination": "2 O, with GdMo at 0.95 Å beneath it as cut"}, "method": {"name": "r²SCAN+U (U = 2.7 eV on Mo) on a slab", "program": "dft", "known_error": "Magnets with a gap are untested, and on ten faces of other crystals ionisation energies were on average 0.8 eV too low in r²SCAN and 0.4 eV off in HSE06, and up to 1.7 and 1.1 too low. No slab in those tests had a U."}, "notes": ["The slab was started in the crystal's magnetic order, and no other was tried at the face.", "The moments are sizes, for each element's outermost atoms, however deep those lie. Each is within a sphere whose radius is about 0.4 of its atom's shortest bond, so a change in that bond at the face changes the value by that alone.", "The cut breaks 11.6 Gd–O (2.33 Å) bonds per nm², for the two new faces together.", "In the slab's middle, the orbitals that have a U started from the crystal's own filling. Near its faces they went on from a thinner slab's, which had started from that too. The free atoms were slightly shaken. The outer ions' other fillings weren't searched, and one may lie lower.", "The slab is bare and stoichiometric. A learned potential (PET-OMat, with Tb for Gd) chose its cut and starting positions, from which r²SCAN+U relaxed it, with its middle held. A reconstruction may have been missed.", "The remaining notes are on the crystal's structure and ground state.", "The gap in r²SCAN+U may be too narrow, but a U on Mo or W can also open a gap in a crystal that is really a metal.", "r²SCAN+U can choose the wrong magnetic order, or give one to a crystal that really has none."], "values": {"surface_energy_J_per_m2": 0.77, "ionisation_energy_eV": 5.19, "electron_affinity_eV": 4.3, "gap_at_face_eV": 0.89, "tensile_surface_stress_averaged_over_directions_N_per_m": 2.2, "outer_atoms_move_out_from_slab_middle_A": {"O": 0.11}, "moment_within_spheres_of_topmost_atoms_μB": {"Gd": 6.84, "Mo": 0.41}, "their_moment_within_spheres_in_the_crystal_μB": {"Gd": 6.87, "Mo": 0.45}}, "structure": {"origin_choice": 2, "cell": {"a": 7.276, "c": 6.691}, "sites": [["Gd", "4a", 0, 0.75, 0.125], ["Mo", "4b", 0, 0.25, 0.375], ["O", "16h", 0, 0.0654, 0.189]], "relaxed_in": "r²SCAN+U (U = 2.7 eV on Mo)", "starting_structure": "a guess, made by putting other elements into another crystal's structure, and relaxing or resizing it with learned potentials", "slab": {"atoms": 72, "thickness_A": 15.4, "surface_cell": {"a": 6.69, "b": 10.29, "gamma": 90.0}}}, "ground_state": {"method": "r²SCAN+U", "program": "dft", "energy_above_hull_meV_per_atom": 116, "magnetic_order": "antiferromagnetic"}, "notes_on_the_results": {"notes": ["Shaken and relaxed in DFT, the crystal itself gains a little by distorting, which may have lowered this surface energy by up to 0.05 J/m².", "A calculation of the band edges in HSE06 failed.", "Another cut of this face gives 0.74 J/m²."]}, "run_times": {"this_property": ["The learned potential PET-OMat, first guess at the structure, which DFT may not use (24 atoms): 10 s on 4 vCPUs (AMD EPYC).", "The learned potential PET-OMat, screening and relaxations of candidate slabs, 4 runs: from 2.2 min (at most 96 atoms, 1 face) to 7.3 min (at most 200 atoms, 6 faces) on 16 vCPUs, summing to 18 min.", "r²SCAN+U relaxation in a fixed cell, 11 runs (spin-polarised): from 2.5 min (24 atoms, 84 k-points, 8 steps) to 19 min (120 atoms, 12 k-points, cell with vacuum, 10 steps) on 16 vCPUs, summing to 72 min.", "r²SCAN+U single point, 15 runs (spin-polarised): from 15 s (24 atoms, 100 k-points) to 4.4 min (120 atoms, 12 k-points, cell with vacuum) on 16 vCPUs, summing to 23 min.", "r²SCAN+U single point with band energies, 5 runs (spin-polarised): from 9 s (24 atoms, 54 k-points, bands at 1 k-point) to 8.9 min (120 atoms, 12 k-points, bands at 17 k-points, cell with vacuum) on 16 vCPUs, summing to 23 min.", "r²SCAN+U single point with band energies (24 atoms, 3×3×3 k-mesh, bands at 1 k-point, spin-polarised): 15 s on 4 vCPUs (AMD EPYC).", "HSE06 single point with band energies (24 atoms, 3×3×3 k-mesh, bands at 2 k-points, spin-polarised): 35 s on 16 vCPUs (AMD EPYC).", "HSE06 single point, unfinished, 3 runs (48 atoms, spin-polarised, cell with vacuum): from 5.0 h (6 k-points) to 10 h (9 k-points) on 16 vCPUs (AMD EPYC), summing to 20 h.", "HSE06 single point, with its SCF unconverged, 2 runs (48 atoms, 6 k-points, spin-polarised, cell with vacuum): 16 to 23 min each on 16 vCPUs (AMD EPYC).", "HSE06 single point (72 atoms, 6 k-points, spin-polarised, cell with vacuum): 1.9 h on 32 vCPUs (AMD EPYC).", "Together these used 428 vCPU-hours.", "These runs were for 4 cuts of its faces together."]}}